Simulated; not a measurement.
{"formula": "YCo12B6", "space_group": "R-3m", "property": "magnetocrystalline anisotropy and orbital moments", "method": {"name": "r²SCAN with spin–orbit coupling, in the projected form, by second variation, summed by tetrahedra, without the spins' canting", "program": "dft", "known_error": "On 20 ferromagnetic metals in our tests, given their measured structures and orders, it had the measured easy direction for 16 and the anisotropy constant within a factor of two for 10, but another order can reverse its sign. r²SCAN has no unique form for spins that can tilt. On 60 random magnets with small cells, in the DFT code but with smearing, older PAW data and coarser k-meshes, the spin–orbit part in its multicollinear form, which we trust less, differed from the projected form's by a median of 21%, and had the other sign for 6."}, "notes": ["The anisotropy is for 0 K, and includes the dipolar energy. We haven't tested the orbital moments against measurements.", "An element's sites are numbered as they come in the structure.", "The remaining notes are on the crystal's structure and ground state.", "r²SCAN puts the magnetic metals Cr, Fe and Co too low in energy beside many of their compounds, so one that has been made can seem unstable, most of all where that element is among its competing phases.", "r²SCAN can give a metal moments that are too large, or that the real one lacks, and can choose the wrong order."], "values": {"anisotropy_constant_MJ_per_m3": -0.17, "anisotropy_energy_meV_per_magnetic_atom": -0.033, "easy_plane_at_right_angles_to": "c", "direction_is_clear_of_the_k_point_error": true, "field_that_turns_it_out_of_the_plane_T": 0.7, "spin_magnetisation_T": 0.62, "orbital_moments_μB": {"spins along c": {"Y": -0.001, "Co1": 0.016, "Co2": 0.052}, "spins along a": {"Y": -0.006, "Co1": 0.012, "Co2": 0.057}}}, "measured": ["Measured: saturation moment per atom 0.289 μB (SrNi12B6 type, 77 K)."], "structure": {"cell": {"a": 9.342, "c": 7.358}, "sites": [["Y", "3a", 0, 0, 0], ["Co", "18g", 0.3674, 0, 0.5], ["Co", "18h", 0.0907, 0.9093, 0.3671], ["B", "18h", 0.1493, 0.8507, 0.6199]], "relaxed_in": "r²SCAN", "starting_structure": "a calculated one from the Materials Project"}, "ground_state": {"method": "r²SCAN", "program": "dft", "energy_above_hull_meV_per_atom": 22, "magnetic_order": "ferromagnetic"}, "notes_on_the_results": {"notes": ["Spin–orbit coupling is added to the collinear state by second variation. In r²SCAN the spin moments within atomic spheres are Y −0.10, Co1 0.48, Co2 1.37, B −0.06 μB. The magnetic atoms are taken to be those of Co2.", "The spins lie in the plane at right angles to c. Along c they cost 0.0331 meV per magnetic atom more, so K = −0.172 MJ/m³, to within about 0.048 from the k-points and how they are summed.", "In meV per magnetic atom, the energy along a less that along c is made of −0.0085 from spin–orbit coupling in second variation with smearing, −0.0184 from removing the smearing and −0.0062 from the dipolar fields between the atoms (without a sample's shape). Half the change in each element's spin–orbit energy is Y −0.0008, Co −0.0114, B +0.0001. That splits what two elements cause together equally between them, and would add up to the first part if second order were exact. Here the shares add up to −0.0122, which is far from it, so they are at best a rough guide to which element causes the anisotropy.", "Orbital moments are means over a site's atoms, projected on orthogonalised (Löwdin) atomic orbitals, in second variation, and positive where parallel to the atom's spin.", "As a magnet it has no easy axis, and so no magnetic hardness.", "The dipolar part is summed over the spin density of the run without spin–orbit coupling. It leaves out each atom's field on itself, taking an atom to be all the points that lie nearest to it. With touching spheres as the atoms, it would be −0.0059 meV per magnetic atom, in place of −0.0062.", "In its projected form, r²SCAN sees the spin density only along the direction that is being tested, so a tilt of the spins away from that direction has no exchange field. Symmetry lets the spins cant when they lie along some of these directions. The projected form leaves out the energy of that canting, which can exceed the whole anisotropy, and reverse its sign.", "The finest k-mesh has 1,664 points. The directions' energies are summed on it by tetrahedra, which have no smearing but converge more slowly with the k-mesh. The density, the spin and orbital moments and the elements' shares have a Gaussian smearing of 0.1 eV. The PAW data and the cutoff, of 561 eV, are the defaults of the DFT code."]}, "run_times": {"this_property": ["r²SCAN single point (19 atoms, 208 k-points, spin-polarised): 39 s on 4 vCPUs (Intel Xeon).", "NumPy and SciPy, dipolar sum over the spin density: 11 s on 4 vCPUs (Intel Xeon).", "r²SCAN single point with force-theorem magnetic anisotropy, continued from the converged state (19 atoms, 208 k-points, 1,664-point k-mesh for the non-self-consistent bands, spin-polarised): 5.2 min on 4 vCPUs (Intel Xeon).", "Together these used 24 vCPU-minutes."]}}